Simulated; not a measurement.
{"material": "amorphous Ti₀.₈Ta₀.₂O₂.₁ on GaN", "family": "amorphous insulators on GaN and silicon carbide", "design": {"channel": "GaN", "host": "Ti", "guest": "Ta", "share": 0.2, "nitrogen": 0}, "what": "one periodic stack of amorphous Ti₀.₈Ta₀.₂O₂.₁ and GaN(0001), with two interfaces", "formula": "Ga120Ta6Ti24H18N120O72", "method": "Quenched from the melt with the learned potential PET-MAD, and partly relaxed in r²SCAN with the channel's inner planes held. The barriers use this stack's line-up, HSE06 edges for the channel, and dielectric-dependent PBE0 edges for the vibrating glass. The channel is two mirrored halves, whose backs are capped with hydrogen and face each other across a gap.", "check_against_measurements": {"summary": "Barriers for holes were compared with 18 photoemission values from three groups, mostly of simple oxides on GaN. A change of insulator within one group's values was 0.63 eV off, against 1.03 eV for predicting no change, but among the metal oxides alone it was hardly better than predicting no change. Barriers for electrons failed the same check (1.6 eV off, no better than no change), and oxynitrides, the interface's own dipole and the other properties are unchecked.", "properties": {"barrier for holes": {"bar": "missed, with an error in a change of 0.63 eV, where 0.5 was allowed and predicting no change gives 1.03", "least_change_taken_as_resolved": "0.65 eV"}}, "failed": {"barrier for electrons": "an error in a change of 1.63 eV, against a bar of 0.50 and 1.60 for predicting no change"}}, "known_limit": "Against 12 measured cases on GaN and SiC, ten of this method's conduction edges were within about 0.8 eV, as often high as low. MgO's was about 3 eV too low, and that of an oxide of Al and Ti 1.5 eV too high. So a change in the barrier for electrons between insulators was no better than predicting none.", "caveats": ["By our own rule, a cell is partly crystallised if its cations' strongest Bragg peak is over half a perfect crystal's. Glassy ones have 0.15 to 0.4 of it, and some lie between.", "The hybrid's gaps of these glasses can miss those of real films by about 2 eV either way. Silica's is 9.9 eV against a measured 8.9 (Afanas'ev and Stesmans, 2000), and MgO's barriers on GaN are 2.3 eV for holes and 0.1 for electrons, against a measured 1.2 and 2.8 (Supardan and colleagues, 2019)."], "against_photoemission": "This very pair wasn't compared. In the check's TiO₂ on GaN, the insulator's conduction edge over the channel's valence edge is 0.53 eV above one group's measured value, and the barrier for holes is 0.34 eV above one group's measured value. This design may miss by another amount.", "quench_ps": 13.8, "partly_crystallised": false, "strongest_bragg_peak_of_the_cations": 0.257, "barriers_ev": {"electrons": 0.844, "holes": 0.869}, "r2scan_gap_at_one_k_point_ev": 2.4, "largest_force_left_ev_angstrom": 0.142, "structure_from_learned_potential": {"lattice_angstrom": [[9.567, 5.524, 0.0], [-9.567, 5.524, 0.0], [0.0, 0.0, 43.586]], "sites_fractional": [["Ga", 0.0011, 0.4996, 0.6454], ["Ga", 0.171, 0.8332, 0.6429], ["Ga", 0.0013, 0.9991, 0.6433], ["Ga", 0.1648, 0.3282, 0.6412], ["Ga", 0.3352, 0.6644, 0.6442], ["Ga", 0.3357, 0.1652, 0.6421], ["Ga", 0.5005, 0.499, 0.6451], ["Ga", 0.6681, 0.83, 0.6448], ["Ga", 0.505, 0.9995, 0.6433], ["Ga", 0.6666, 0.3351, 0.6418], ["Ga", 0.8322, 0.6647, 0.6464], ["Ga", 0.8347, 0.1668, 0.6435], ["N", 0.1686, 0.6643, 0.6298], ["N", 0.3386, 0.999, 0.6277], ["N", 0.1677, 0.1613, 0.6279], ["N", 0.3331, 0.4962, 0.6293], ["N", 0.5028, 0.8319, 0.6294], ["N", 0.4988, 0.3344, 0.6283], ["N", 0.6674, 0.6646, 0.6293], ["N", 0.8329, 0.9983, 0.6291], ["N", 0.669, 0.1683, 0.6292], ["N", 0.8372, 0.503, 0.6295], ["N", 0.0003, 0.8301, 0.6303], ["N", 0.9987, 0.334, 0.6287], ["Ga", 0.1669, 0.6659, 0.5847], ["Ga", 0.3342, 0.9999, 0.5837], ["Ga", 0.1667, 0.1654, 0.5836], ["Ga", 0.3341, 0.4997, 0.5844], ["Ga", 0.5006, 0.8331, 0.5845], ["Ga", 0.4996, 0.334, 0.5839], ["Ga", 0.667, 0.6663, 0.5848], ["Ga", 0.8329, 0.9994, 0.5844], ["Ga", 0.6669, 0.1668, 0.5841], ["Ga", 0.8347, 0.5015, 0.5847], ["Ga", 0.9995, 0.8323, 0.5848], ["Ga", 0.9992, 0.3338, 0.5841], ["N", 0.0, 0.5, 0.5695], ["N", 0.1667, 0.8333, 0.5695], ["N", 0.0, 0.0, 0.5695], ["N", 0.1667, 0.3333, 0.5695], ["N", 0.3333, 0.6667, 0.5695], ["N", 0.3333, 0.1667, 0.5695], ["N", 0.5, 0.5, 0.5695], ["N", 0.6667, 0.8333, 0.5695], ["N", 0.5, 0.0, 0.5695], ["N", 0.6667, 0.3333, 0.5695], ["N", 0.8333, 0.6667, 0.5695], ["N", 0.8333, 0.1667, 0.5695], ["Ga", 0.0, 0.5, 0.5246], ["Ga", 0.1667, 0.8333, 0.5246], ["Ga", 0.0, 0.0, 0.5246], ["Ga", 0.1667, 0.3333, 0.5246], ["Ga", 0.3333, 0.6667, 0.5246], ["Ga", 0.3333, 0.1667, 0.5246], ["Ga", 0.5, 0.5, 0.5246], ["Ga", 0.6667, 0.8333, 0.5246], ["Ga", 0.5, 0.0, 0.5246], ["Ga", 0.6667, 0.3333, 0.5246], ["Ga", 0.8333, 0.6667, 0.5246], ["Ga", 0.8333, 0.1667, 0.5246], ["N", 0.1667, 0.6667, 0.5099], ["N", 0.3333, 1.0, 0.5099], ["N", 0.1667, 0.1667, 0.5099], ["N", 0.3333, 0.5, 0.5099], ["N", 0.5, 0.8333, 0.5099], ["N", 0.5, 0.3333, 0.5099], ["N", 0.6667, 0.6667, 0.5099], ["N", 0.8333, 1.0, 0.5099], ["N", 0.6667, 0.1667, 0.5099], ["N", 0.8333, 0.5, 0.5099], ["N", 0.0, 0.8333, 0.5099], ["N", 1.0, 0.3333, 0.5099], ["Ga", 0.1667, 0.6667, 0.465], ["Ga", 0.3333, 1.0, 0.465], ["Ga", 0.1667, 0.1667, 0.465], ["Ga", 0.3333, 0.5, 0.465], ["Ga", 0.5, 0.8333, 0.465], ["Ga", 0.5, 0.3333, 0.465], ["Ga", 0.6667, 0.6667, 0.465], ["Ga", 0.8333, 1.0, 0.465], ["Ga", 0.6667, 0.1667, 0.465], ["Ga", 0.8333, 0.5, 0.465], ["Ga", 0.0, 0.8333, 0.465], ["Ga", 1.0, 0.3333, 0.465], ["N", 0.0, 0.5, 0.4503], ["N", 0.1667, 0.8333, 0.4503], ["N", 0.0, 0.0, 0.4503], ["N", 0.1667, 0.3333, 0.4503], ["N", 0.3333, 0.6667, 0.4503], ["N", 0.3333, 0.1667, 0.4503], ["N", 0.5, 0.5, 0.4503], ["N", 0.6667, 0.8333, 0.4503], ["N", 0.5, 0.0, 0.4503], ["N", 0.6667, 0.3333, 0.4503], ["N", 0.8333, 0.6667, 0.4503], ["N", 0.8333, 0.1667, 0.4503], ["Ga", 0.0, 0.5, 0.4054], ["Ga", 0.1667, 0.8333, 0.4054], ["Ga", 0.0, 0.0, 0.4054], ["Ga", 0.1667, 0.3333, 0.4054], ["Ga", 0.3333, 0.6667, 0.4054], ["Ga", 0.3333, 0.1667, 0.4054], ["Ga", 0.5, 0.5, 0.4054], ["Ga", 0.6667, 0.8333, 0.4054], ["Ga", 0.5, 0.0, 0.4054], ["Ga", 0.6667, 0.3333, 0.4054], ["Ga", 0.8333, 0.6667, 0.4054], ["Ga", 0.8333, 0.1667, 0.4054], ["N", 0.1667, 0.6667, 0.3907], ["N", 0.3333, 1.0, 0.3907], ["N", 0.1667, 0.1667, 0.3907], ["N", 0.3333, 0.5, 0.3907], ["N", 0.5, 0.8333, 0.3907], ["N", 0.5, 0.3333, 0.3907], ["N", 0.6667, 0.6667, 0.3907], ["N", 0.8333, 1.0, 0.3907], ["N", 0.6667, 0.1667, 0.3907], ["N", 0.8333, 0.5, 0.3907], ["N", 0.0, 0.8333, 0.3907], ["N", 1.0, 0.3333, 0.3907], ["H", 0.3333, 1.0, 0.3673], ["H", 0.1667, 0.1667, 0.3673], ["H", 0.3333, 0.5, 0.3673], ["H", 0.5, 0.8333, 0.3673], ["H", 0.6667, 0.6667, 0.3673], ["H", 0.6667, 0.1667, 0.3673], ["H", 0.8333, 0.5, 0.3673], ["H", 0.0, 0.8333, 0.3673], ["H", 1.0, 0.3333, 0.3673], ["Ga", 0.995, 0.5001, 0.0005], ["Ga", 0.166, 0.8356, 0.9987], ["Ga", 0.0044, 0.0043, 0.0011], ["Ga", 0.1663, 0.3313, 0.0005], ["Ga", 0.3256, 0.6629, 0.9999], ["Ga", 0.3344, 0.1704, 1.0], ["Ga", 0.498, 0.5024, 0.9986], ["Ga", 0.6625, 0.8324, 0.0004], ["Ga", 0.4994, 0.9974, 0.9978], ["Ga", 0.6612, 0.331, 0.9994], ["Ga", 0.8325, 0.6717, 0.9971], ["Ga", 0.8327, 0.168, 0.007], ["N", 0.1609, 0.6681, 0.015], ["N", 0.3356, 0.0024, 0.0132], ["N", 0.1665, 0.1678, 0.016], ["N", 0.3308, 0.4986, 0.0148], ["N", 0.4947, 0.8284, 0.0145], ["N", 0.4992, 0.3375, 0.0146], ["N", 0.6664, 0.6679, 0.014], ["N", 0.833, 0.0003, 0.0151], ["N", 0.6643, 0.1644, 0.0151], ["N", 0.8279, 0.502, 0.0129], ["N", 0.9992, 0.8346, 0.0143], ["N", 0.9998, 0.3342, 0.0158], ["Ga", 0.1663, 0.6675, 0.0594], ["Ga", 0.3336, 0.0002, 0.0586], ["Ga", 0.167, 0.167, 0.0601], ["Ga", 0.3338, 0.5002, 0.0593], ["Ga", 0.499, 0.8325, 0.0592], ["Ga", 0.4997, 0.3344, 0.0592], ["Ga", 0.6669, 0.6663, 0.0589], ["Ga", 0.8334, 0.9987, 0.0604], ["Ga", 0.6646, 0.1661, 0.0601], ["Ga", 0.8323, 0.5008, 0.0586], ["Ga", 0.9999, 0.8327, 0.0591], ["Ga", 0.0017, 0.3348, 0.0606], ["N", 0.0, 0.5, 0.0743], ["N", 0.1667, 0.8333, 0.0743], ["N", 0.0, 0.0, 0.0743], ["N", 0.1667, 0.3333, 0.0743], ["N", 0.3333, 0.6667, 0.0743], ["N", 0.3333, 0.1667, 0.0743], ["N", 0.5, 0.5, 0.0743], ["N", 0.6667, 0.8333, 0.0743], ["N", 0.5, 0.0, 0.0743], ["N", 0.6667, 0.3333, 0.0743], ["N", 0.8333, 0.6667, 0.0743], ["N", 0.8333, 0.1667, 0.0743], ["Ga", 0.0, 0.5, 0.1192], ["Ga", 0.1667, 0.8333, 0.1192], ["Ga", 0.0, 0.0, 0.1192], ["Ga", 0.1667, 0.3333, 0.1192], ["Ga", 0.3333, 0.6667, 0.1192], ["Ga", 0.3333, 0.1667, 0.1192], ["Ga", 0.5, 0.5, 0.1192], ["Ga", 0.6667, 0.8333, 0.1192], ["Ga", 0.5, 0.0, 0.1192], ["Ga", 0.6667, 0.3333, 0.1192], ["Ga", 0.8333, 0.6667, 0.1192], ["Ga", 0.8333, 0.1667, 0.1192], ["N", 0.1667, 0.6667, 0.1339], ["N", 0.3333, 1.0, 0.1339], ["N", 0.1667, 0.1667, 0.1339], ["N", 0.3333, 0.5, 0.1339], ["N", 0.5, 0.8333, 0.1339], ["N", 0.5, 0.3333, 0.1339], ["N", 0.6667, 0.6667, 0.1339], ["N", 0.8333, 1.0, 0.1339], ["N", 0.6667, 0.1667, 0.1339], ["N", 0.8333, 0.5, 0.1339], ["N", 0.0, 0.8333, 0.1339], ["N", 1.0, 0.3333, 0.1339], ["Ga", 0.1667, 0.6667, 0.1788], ["Ga", 0.3333, 1.0, 0.1788], ["Ga", 0.1667, 0.1667, 0.1788], ["Ga", 0.3333, 0.5, 0.1788], ["Ga", 0.5, 0.8333, 0.1788], ["Ga", 0.5, 0.3333, 0.1788], ["Ga", 0.6667, 0.6667, 0.1788], ["Ga", 0.8333, 1.0, 0.1788], ["Ga", 0.6667, 0.1667, 0.1788], ["Ga", 0.8333, 0.5, 0.1788], ["Ga", 0.0, 0.8333, 0.1788], ["Ga", 1.0, 0.3333, 0.1788], ["N", 0.0, 0.5, 0.1934], ["N", 0.1667, 0.8333, 0.1934], ["N", 0.0, 0.0, 0.1934], ["N", 0.1667, 0.3333, 0.1934], ["N", 0.3333, 0.6667, 0.1934], ["N", 0.3333, 0.1667, 0.1934], ["N", 0.5, 0.5, 0.1934], ["N", 0.6667, 0.8333, 0.1934], ["N", 0.5, 0.0, 0.1934], ["N", 0.6667, 0.3333, 0.1934], ["N", 0.8333, 0.6667, 0.1934], ["N", 0.8333, 0.1667, 0.1934], ["Ga", 0.0, 0.5, 0.2383], ["Ga", 0.1667, 0.8333, 0.2383], ["Ga", 0.0, 0.0, 0.2383], ["Ga", 0.1667, 0.3333, 0.2383], ["Ga", 0.3333, 0.6667, 0.2383], ["Ga", 0.3333, 0.1667, 0.2383], ["Ga", 0.5, 0.5, 0.2383], ["Ga", 0.6667, 0.8333, 0.2383], ["Ga", 0.5, 0.0, 0.2383], ["Ga", 0.6667, 0.3333, 0.2383], ["Ga", 0.8333, 0.6667, 0.2383], ["Ga", 0.8333, 0.1667, 0.2383], ["N", 0.1667, 0.6667, 0.253], ["N", 0.3333, 1.0, 0.253], ["N", 0.1667, 0.1667, 0.253], ["N", 0.3333, 0.5, 0.253], ["N", 0.5, 0.8333, 0.253], ["N", 0.5, 0.3333, 0.253], ["N", 0.6667, 0.6667, 0.253], ["N", 0.8333, 1.0, 0.253], ["N", 0.6667, 0.1667, 0.253], ["N", 0.8333, 0.5, 0.253], ["N", 0.0, 0.8333, 0.253], ["N", 1.0, 0.3333, 0.253], ["H", 0.3333, 1.0, 0.2764], ["H", 0.1667, 0.1667, 0.2764], ["H", 0.3333, 0.5, 0.2764], ["H", 0.5, 0.8333, 0.2764], ["H", 0.6667, 0.6667, 0.2764], ["H", 0.6667, 0.1667, 0.2764], ["H", 0.8333, 0.5, 0.2764], ["H", 0.0, 0.8333, 0.2764], ["H", 1.0, 0.3333, 0.2764], ["O", 0.1026, 0.5065, 0.7707], ["O", 0.4053, 0.6546, 0.9068], ["O", 0.3602, 0.5399, 0.7449], ["Ti", 0.3986, 0.7782, 0.8808], ["Ti", 0.1838, 0.3923, 0.7584], ["O", 0.5078, 0.1625, 0.7847], ["O", 0.5184, 0.5182, 0.688], ["O", 0.0258, 0.3322, 0.7313], ["O", 0.9537, 0.8506, 0.9023], ["O", 0.304, 0.8835, 0.8987], ["O", 0.7438, 0.4744, 0.9242], ["O", 0.1987, 0.2343, 0.7391], ["O", 0.4405, 0.0003, 0.8451], ["Ti", 0.6381, 0.8226, 0.8243], ["O", 0.2177, 0.1019, 0.7917], ["O", 0.8437, 0.7193, 0.9554], ["O", 0.6397, 0.6318, 0.7382], ["O", 0.3512, 0.1492, 0.6838], ["Ti", 0.6595, 0.4884, 0.7092], ["Ti", 0.3505, 0.0054, 0.7012], ["O", 0.112, 0.3087, 0.7952], ["Ti", 0.6666, 0.0182, 0.7175], ["O", 0.2989, 0.8521, 0.7955], ["O", 0.285, 0.0131, 0.7413], ["O", 0.3159, 0.3625, 0.9077], ["Ti", 0.2024, 0.205, 0.9309], ["O", 0.7588, 0.1622, 0.9336], ["O", 0.5552, 0.9338, 0.8949], ["Ti", 0.4774, 0.5435, 0.9173], ["O", 0.3437, 0.192, 0.848], ["O", 0.4883, 0.7539, 0.8478], ["Ta", 0.3535, 0.0685, 0.875], ["Ti", 0.8465, 0.8513, 0.7113], ["Ti", 0.8193, 0.6317, 0.9024], ["O", 0.6512, 0.6315, 0.8995], ["O", 0.0064, 0.5622, 0.8253], ["O", 0.117, 0.4625, 0.8987], ["O", 0.4984, 0.5333, 0.9572], ["O", 0.3814, 0.365, 0.7868], ["O", 0.6654, 0.1471, 0.7398], ["O", 0.6748, 0.4571, 0.7875], ["O", 0.6687, 0.8177, 0.6878], ["O", 0.8049, 0.9613, 0.9068], ["O", 0.1164, 0.2703, 0.6805], ["Ti", 0.0014, 0.4039, 0.8049], ["O", 0.9657, 0.8546, 0.7402], ["O", 0.6609, 0.3738, 0.6823], ["O", 0.2101, 0.6847, 0.858], ["Ti", 0.8596, 0.8802, 0.9393], ["O", 0.2187, 0.0558, 0.9063], ["Ta", 0.3333, 0.2042, 0.7588], ["Ti", 0.1046, 0.8385, 0.757], ["O", 0.6079, 0.6719, 0.8009], ["O", 0.61, 0.9518, 0.8028], ["O", 0.0162, 0.3644, 0.8478], ["O", 0.8548, 0.5813, 0.8663], ["O", 0.1605, 0.8459, 0.9567], ["O", 0.1453, 0.3238, 0.9576], ["O", 0.5129, 0.962, 0.9577], ["O", 0.8248, 0.3128, 0.7901], ["O", 0.0869, 0.6905, 0.737], ["Ti", 0.6432, 0.9744, 0.9311], ["O", 0.8112, 0.6697, 0.6896], ["O", 0.2775, 0.3913, 0.8469], ["O", 0.1626, 0.9072, 0.8515], ["O", 0.5349, 0.8404, 0.7335], ["O", 0.0701, 0.1425, 0.8468], ["O", 0.9748, 0.4551, 0.9595], ["Ti", 0.5659, 0.5247, 0.7763], ["O", 0.6147, 0.2696, 0.9605], ["O", 0.9753, 0.9874, 0.686], ["O", 0.309, 0.1972, 0.9598], ["Ta", 0.4899, 0.6668, 0.7153], ["O", 0.0075, 0.0229, 0.9582], ["Ti", 0.9908, 0.5012, 0.7281], ["Ti", 0.128, 0.4746, 0.9416], ["O", 0.212, 0.858, 0.684], ["O", 0.8294, 0.0016, 0.7303], ["Ta", 0.6884, 0.2827, 0.9209], ["Ti", 0.6842, 0.3102, 0.7672], ["Ti", 0.4773, 0.001, 0.8048], ["O", 0.8056, 0.448, 0.7357], ["O", 0.8398, 0.3568, 0.8893], ["Ti", 0.1356, 0.3244, 0.8731], ["O", 0.8282, 0.1491, 0.6863], ["O", 0.5214, 0.3405, 0.7399], ["O", 0.0031, 0.5041, 0.6877], ["O", 0.8056, 0.9068, 0.8468], ["Ta", 0.9921, 0.5149, 0.8718], ["Ti", 0.9876, 0.1725, 0.7075], ["Ti", 0.2267, 0.2318, 0.8231], ["O", 0.0505, 0.1691, 0.9008], ["Ta", 0.1534, 0.7727, 0.8255], ["O", 0.5238, 0.1907, 0.8967], ["Ti", 0.1396, 0.8465, 0.9171], ["Ti", 0.9333, 0.9905, 0.877], ["O", 0.0316, 0.7768, 0.7945], ["O", 0.3657, 0.6561, 0.6853], ["O", 0.2666, 0.6196, 0.9601], ["O", 0.6969, 0.8647, 0.9584], ["O", 0.5168, 0.0068, 0.6867], ["O", 0.0325, 0.6551, 0.9069]]}, "structure_after_r2scan": {"lattice_angstrom": [[9.567, 5.524, 0.0], [-9.567, 5.524, 0.0], [0.0, 0.0, 43.586]], "sites_fractional": [["Ga", 0.0011, 0.4992, 0.6452], ["Ga", 0.1698, 0.8338, 0.6431], ["Ga", 0.9998, 0.9987, 0.6433], ["Ga", 0.1633, 0.327, 0.642], ["Ga", 0.3342, 0.6641, 0.6442], ["Ga", 0.3356, 0.1659, 0.6422], ["Ga", 0.4995, 0.4991, 0.6448], ["Ga", 0.6667, 0.8298, 0.6445], ["Ga", 0.5036, 0.9994, 0.6434], ["Ga", 0.6664, 0.3356, 0.642], ["Ga", 0.8316, 0.6649, 0.646], ["Ga", 0.8328, 0.1665, 0.6429], ["N", 0.1683, 0.6653, 0.6299], ["N", 0.3376, 0.9993, 0.628], ["N", 0.167, 0.161, 0.6281], ["N", 0.3316, 0.4956, 0.6296], ["N", 0.5016, 0.8319, 0.6294], ["N", 0.4988, 0.3349, 0.6283], ["N", 0.6666, 0.6646, 0.6292], ["N", 0.8319, 0.9981, 0.629], ["N", 0.6673, 0.1683, 0.6291], ["N", 0.8372, 0.5031, 0.6296], ["N", 0.9996, 0.8305, 0.6302], ["N", 0.9982, 0.3332, 0.6286], ["Ga", 0.1669, 0.6662, 0.5848], ["Ga", 0.3341, 1.0, 0.5838], ["Ga", 0.1667, 0.1655, 0.5838], ["Ga", 0.3336, 0.4995, 0.5845], ["Ga", 0.5005, 0.8332, 0.5845], ["Ga", 0.4996, 0.3341, 0.5839], ["Ga", 0.6669, 0.6663, 0.5847], ["Ga", 0.8328, 0.9994, 0.5843], ["Ga", 0.6666, 0.1668, 0.5841], ["Ga", 0.8347, 0.5015, 0.5847], ["Ga", 0.9994, 0.8324, 0.5848], ["Ga", 0.9995, 0.3338, 0.5841], ["N", 0.0, 0.5, 0.5695], ["N", 0.1667, 0.8333, 0.5695], ["N", 0.0, 0.0, 0.5695], ["N", 0.1667, 0.3333, 0.5695], ["N", 0.3333, 0.6667, 0.5695], ["N", 0.3333, 0.1667, 0.5695], ["N", 0.5, 0.5, 0.5695], ["N", 0.6667, 0.8333, 0.5695], ["N", 0.5, 0.0, 0.5695], ["N", 0.6667, 0.3333, 0.5695], ["N", 0.8333, 0.6667, 0.5695], ["N", 0.8333, 0.1667, 0.5695], ["Ga", 0.0, 0.5, 0.5246], ["Ga", 0.1667, 0.8333, 0.5246], ["Ga", 0.0, 0.0, 0.5246], ["Ga", 0.1667, 0.3333, 0.5246], ["Ga", 0.3333, 0.6667, 0.5246], ["Ga", 0.3333, 0.1667, 0.5246], ["Ga", 0.5, 0.5, 0.5246], ["Ga", 0.6667, 0.8333, 0.5246], ["Ga", 0.5, 0.0, 0.5246], ["Ga", 0.6667, 0.3333, 0.5246], ["Ga", 0.8333, 0.6667, 0.5246], ["Ga", 0.8333, 0.1667, 0.5246], ["N", 0.1667, 0.6667, 0.5099], ["N", 0.3333, 1.0, 0.5099], ["N", 0.1667, 0.1667, 0.5099], ["N", 0.3333, 0.5, 0.5099], ["N", 0.5, 0.8333, 0.5099], ["N", 0.5, 0.3333, 0.5099], ["N", 0.6667, 0.6667, 0.5099], ["N", 0.8333, 1.0, 0.5099], ["N", 0.6667, 0.1667, 0.5099], ["N", 0.8333, 0.5, 0.5099], ["N", 0.0, 0.8333, 0.5099], ["N", 1.0, 0.3333, 0.5099], ["Ga", 0.1667, 0.6667, 0.465], ["Ga", 0.3333, 1.0, 0.465], ["Ga", 0.1667, 0.1667, 0.465], ["Ga", 0.3333, 0.5, 0.465], ["Ga", 0.5, 0.8333, 0.465], ["Ga", 0.5, 0.3333, 0.465], ["Ga", 0.6667, 0.6667, 0.465], ["Ga", 0.8333, 1.0, 0.465], ["Ga", 0.6667, 0.1667, 0.465], ["Ga", 0.8333, 0.5, 0.465], ["Ga", 0.0, 0.8333, 0.465], ["Ga", 1.0, 0.3333, 0.465], ["N", 0.0, 0.5, 0.4503], ["N", 0.1667, 0.8333, 0.4503], ["N", 0.0, 0.0, 0.4503], ["N", 0.1667, 0.3333, 0.4503], ["N", 0.3333, 0.6667, 0.4503], ["N", 0.3333, 0.1667, 0.4503], ["N", 0.5, 0.5, 0.4503], ["N", 0.6667, 0.8333, 0.4503], ["N", 0.5, 0.0, 0.4503], ["N", 0.6667, 0.3333, 0.4503], ["N", 0.8333, 0.6667, 0.4503], ["N", 0.8333, 0.1667, 0.4503], ["Ga", 0.0, 0.5, 0.4054], ["Ga", 0.1667, 0.8333, 0.4054], ["Ga", 0.0, 0.0, 0.4054], ["Ga", 0.1667, 0.3333, 0.4054], ["Ga", 0.3333, 0.6667, 0.4054], ["Ga", 0.3333, 0.1667, 0.4054], ["Ga", 0.5, 0.5, 0.4054], ["Ga", 0.6667, 0.8333, 0.4054], ["Ga", 0.5, 0.0, 0.4054], ["Ga", 0.6667, 0.3333, 0.4054], ["Ga", 0.8333, 0.6667, 0.4054], ["Ga", 0.8333, 0.1667, 0.4054], ["N", 0.1667, 0.6667, 0.3907], ["N", 0.3333, 1.0, 0.3907], ["N", 0.1667, 0.1667, 0.3907], ["N", 0.3333, 0.5, 0.3907], ["N", 0.5, 0.8333, 0.3907], ["N", 0.5, 0.3333, 0.3907], ["N", 0.6667, 0.6667, 0.3907], ["N", 0.8333, 1.0, 0.3907], ["N", 0.6667, 0.1667, 0.3907], ["N", 0.8333, 0.5, 0.3907], ["N", 0.0, 0.8333, 0.3907], ["N", 1.0, 0.3333, 0.3907], ["H", 0.3333, 1.0, 0.3673], ["H", 0.1667, 0.1667, 0.3673], ["H", 0.3333, 0.5, 0.3673], ["H", 0.5, 0.8333, 0.3673], ["H", 0.6667, 0.6667, 0.3673], ["H", 0.6667, 0.1667, 0.3673], ["H", 0.8333, 0.5, 0.3673], ["H", 0.0, 0.8333, 0.3673], ["H", 1.0, 0.3333, 0.3673], ["Ga", 0.9966, 0.5012, 0.0002], ["Ga", 0.1672, 0.8365, 0.9985], ["Ga", 0.0057, 0.0054, 0.0012], ["Ga", 0.1675, 0.3321, 0.0007], ["Ga", 0.3272, 0.6637, 0.9999], ["Ga", 0.3355, 0.1711, 0.0001], ["Ga", 0.4994, 0.5036, 0.9987], ["Ga", 0.6645, 0.8336, 0.0005], ["Ga", 0.5009, 0.9986, 0.9981], ["Ga", 0.6631, 0.3328, 0.0], ["Ga", 0.8341, 0.6731, 0.9975], ["Ga", 0.8337, 0.1694, 0.0057], ["N", 0.1625, 0.6691, 0.0147], ["N", 0.3365, 0.003, 0.0133], ["N", 0.168, 0.1688, 0.0161], ["N", 0.3323, 0.4996, 0.0149], ["N", 0.4964, 0.8295, 0.0144], ["N", 0.5004, 0.3384, 0.0147], ["N", 0.6677, 0.669, 0.0142], ["N", 0.8346, 0.0021, 0.015], ["N", 0.6656, 0.1657, 0.0152], ["N", 0.8302, 0.5036, 0.0131], ["N", 0.0011, 0.836, 0.0144], ["N", 0.0009, 0.3351, 0.0155], ["Ga", 0.1664, 0.6676, 0.0592], ["Ga", 0.3337, 0.0002, 0.0586], ["Ga", 0.1671, 0.1672, 0.0601], ["Ga", 0.3339, 0.5002, 0.0593], ["Ga", 0.4991, 0.8325, 0.0591], ["Ga", 0.4997, 0.3345, 0.0592], ["Ga", 0.6669, 0.6664, 0.0589], ["Ga", 0.8336, 0.9993, 0.0602], ["Ga", 0.6651, 0.1661, 0.0601], ["Ga", 0.8328, 0.5012, 0.0587], ["Ga", 0.0002, 0.8329, 0.0591], ["Ga", 0.0014, 0.3346, 0.0603], ["N", 0.0, 0.5, 0.0743], ["N", 0.1667, 0.8333, 0.0743], ["N", 0.0, 0.0, 0.0743], ["N", 0.1667, 0.3333, 0.0743], ["N", 0.3333, 0.6667, 0.0743], ["N", 0.3333, 0.1667, 0.0743], ["N", 0.5, 0.5, 0.0743], ["N", 0.6667, 0.8333, 0.0743], ["N", 0.5, 0.0, 0.0743], ["N", 0.6667, 0.3333, 0.0743], ["N", 0.8333, 0.6667, 0.0743], ["N", 0.8333, 0.1667, 0.0743], ["Ga", 0.0, 0.5, 0.1192], ["Ga", 0.1667, 0.8333, 0.1192], ["Ga", 0.0, 0.0, 0.1192], ["Ga", 0.1667, 0.3333, 0.1192], ["Ga", 0.3333, 0.6667, 0.1192], ["Ga", 0.3333, 0.1667, 0.1192], ["Ga", 0.5, 0.5, 0.1192], ["Ga", 0.6667, 0.8333, 0.1192], ["Ga", 0.5, 0.0, 0.1192], ["Ga", 0.6667, 0.3333, 0.1192], ["Ga", 0.8333, 0.6667, 0.1192], ["Ga", 0.8333, 0.1667, 0.1192], ["N", 0.1667, 0.6667, 0.1339], ["N", 0.3333, 1.0, 0.1339], ["N", 0.1667, 0.1667, 0.1339], ["N", 0.3333, 0.5, 0.1339], ["N", 0.5, 0.8333, 0.1339], ["N", 0.5, 0.3333, 0.1339], ["N", 0.6667, 0.6667, 0.1339], ["N", 0.8333, 1.0, 0.1339], ["N", 0.6667, 0.1667, 0.1339], ["N", 0.8333, 0.5, 0.1339], ["N", 0.0, 0.8333, 0.1339], ["N", 1.0, 0.3333, 0.1339], ["Ga", 0.1667, 0.6667, 0.1788], ["Ga", 0.3333, 1.0, 0.1788], ["Ga", 0.1667, 0.1667, 0.1788], ["Ga", 0.3333, 0.5, 0.1788], ["Ga", 0.5, 0.8333, 0.1788], ["Ga", 0.5, 0.3333, 0.1788], ["Ga", 0.6667, 0.6667, 0.1788], ["Ga", 0.8333, 1.0, 0.1788], ["Ga", 0.6667, 0.1667, 0.1788], ["Ga", 0.8333, 0.5, 0.1788], ["Ga", 0.0, 0.8333, 0.1788], ["Ga", 1.0, 0.3333, 0.1788], ["N", 0.0, 0.5, 0.1934], ["N", 0.1667, 0.8333, 0.1934], ["N", 0.0, 0.0, 0.1934], ["N", 0.1667, 0.3333, 0.1934], ["N", 0.3333, 0.6667, 0.1934], ["N", 0.3333, 0.1667, 0.1934], ["N", 0.5, 0.5, 0.1934], ["N", 0.6667, 0.8333, 0.1934], ["N", 0.5, 0.0, 0.1934], ["N", 0.6667, 0.3333, 0.1934], ["N", 0.8333, 0.6667, 0.1934], ["N", 0.8333, 0.1667, 0.1934], ["Ga", 0.0, 0.5, 0.2383], ["Ga", 0.1667, 0.8333, 0.2383], ["Ga", 0.0, 0.0, 0.2383], ["Ga", 0.1667, 0.3333, 0.2383], ["Ga", 0.3333, 0.6667, 0.2383], ["Ga", 0.3333, 0.1667, 0.2383], ["Ga", 0.5, 0.5, 0.2383], ["Ga", 0.6667, 0.8333, 0.2383], ["Ga", 0.5, 0.0, 0.2383], ["Ga", 0.6667, 0.3333, 0.2383], ["Ga", 0.8333, 0.6667, 0.2383], ["Ga", 0.8333, 0.1667, 0.2383], ["N", 0.1667, 0.6667, 0.253], ["N", 0.3333, 1.0, 0.253], ["N", 0.1667, 0.1667, 0.253], ["N", 0.3333, 0.5, 0.253], ["N", 0.5, 0.8333, 0.253], ["N", 0.5, 0.3333, 0.253], ["N", 0.6667, 0.6667, 0.253], ["N", 0.8333, 1.0, 0.253], ["N", 0.6667, 0.1667, 0.253], ["N", 0.8333, 0.5, 0.253], ["N", 0.0, 0.8333, 0.253], ["N", 1.0, 0.3333, 0.253], ["H", 0.3333, 1.0, 0.2764], ["H", 0.1667, 0.1667, 0.2764], ["H", 0.3333, 0.5, 0.2764], ["H", 0.5, 0.8333, 0.2764], ["H", 0.6667, 0.6667, 0.2764], ["H", 0.6667, 0.1667, 0.2764], ["H", 0.8333, 0.5, 0.2764], ["H", 0.0, 0.8333, 0.2764], ["H", 1.0, 0.3333, 0.2764], ["O", 0.1033, 0.5081, 0.7691], ["O", 0.412, 0.657, 0.907], ["O", 0.3596, 0.5408, 0.7447], ["Ti", 0.408, 0.7819, 0.8813], ["Ti", 0.1855, 0.3898, 0.7571], ["O", 0.5151, 0.1725, 0.7843], ["O", 0.5158, 0.5178, 0.6878], ["O", 0.0213, 0.3225, 0.732], ["O", 0.9611, 0.8544, 0.9022], ["O", 0.3157, 0.891, 0.8987], ["O", 0.7584, 0.482, 0.9239], ["O", 0.2187, 0.2442, 0.7413], ["O", 0.474, 0.0324, 0.8459], ["Ti", 0.6532, 0.8346, 0.8246], ["O", 0.2318, 0.1151, 0.7942], ["O", 0.8455, 0.7209, 0.956], ["O", 0.6421, 0.638, 0.7376], ["O", 0.3533, 0.1538, 0.6839], ["Ti", 0.6554, 0.4893, 0.7085], ["Ti", 0.3489, 0.0088, 0.7014], ["O", 0.1268, 0.3217, 0.7957], ["Ti", 0.6612, 0.0169, 0.7175], ["O", 0.3318, 0.8576, 0.7988], ["O", 0.2851, 0.0146, 0.7419], ["O", 0.3208, 0.3648, 0.9082], ["Ti", 0.2072, 0.206, 0.9308], ["O", 0.7692, 0.1673, 0.9357], ["O", 0.5638, 0.9381, 0.8959], ["Ti", 0.4821, 0.544, 0.9173], ["O", 0.358, 0.2074, 0.8503], ["O", 0.5024, 0.7667, 0.8479], ["Ta", 0.3686, 0.0786, 0.8752], ["Ti", 0.8385, 0.846, 0.7108], ["Ti", 0.8248, 0.6355, 0.9014], ["O", 0.6558, 0.6327, 0.8994], ["O", 0.0194, 0.5716, 0.8247], ["O", 0.1254, 0.4702, 0.8988], ["O", 0.5022, 0.534, 0.9572], ["O", 0.4047, 0.3753, 0.7892], ["O", 0.6652, 0.1474, 0.7402], ["O", 0.6934, 0.4697, 0.7874], ["O", 0.6635, 0.8164, 0.6875], ["O", 0.8122, 0.964, 0.9073], ["O", 0.1128, 0.2669, 0.6812], ["Ti", 0.011, 0.412, 0.8043], ["O", 0.9555, 0.8502, 0.7404], ["O", 0.6611, 0.3741, 0.6825], ["O", 0.224, 0.6907, 0.8579], ["Ti", 0.8647, 0.8815, 0.9395], ["O", 0.2244, 0.0595, 0.9057], ["Ta", 0.3503, 0.2112, 0.7616], ["Ti", 0.1031, 0.8402, 0.7535], ["O", 0.6235, 0.6839, 0.8011], ["O", 0.6363, 0.9711, 0.8036], ["O", 0.0257, 0.3725, 0.8476], ["O", 0.8594, 0.5814, 0.8656], ["O", 0.1634, 0.8483, 0.9565], ["O", 0.1486, 0.3241, 0.958], ["O", 0.5184, 0.9678, 0.9579], ["O", 0.8315, 0.316, 0.7907], ["O", 0.0874, 0.6903, 0.7352], ["Ti", 0.65, 0.9787, 0.932], ["O", 0.8098, 0.6706, 0.689], ["O", 0.288, 0.4054, 0.848], ["O", 0.1874, 0.918, 0.8506], ["O", 0.5299, 0.84, 0.7337], ["O", 0.0849, 0.1536, 0.8477], ["O", 0.9795, 0.4579, 0.9592], ["Ti", 0.5814, 0.5346, 0.7771], ["O", 0.6261, 0.281, 0.9605], ["O", 0.9688, 0.9834, 0.6858], ["O", 0.3132, 0.1977, 0.9599], ["Ta", 0.4871, 0.6679, 0.7152], ["O", 0.0122, 0.0238, 0.9584], ["Ti", 0.9946, 0.4992, 0.7277], ["Ti", 0.1328, 0.4744, 0.9416], ["O", 0.2065, 0.8637, 0.6845], ["O", 0.8234, 0.0, 0.7297], ["Ta", 0.7019, 0.2894, 0.9216], ["Ti", 0.6957, 0.3192, 0.7668], ["Ti", 0.5016, 0.0175, 0.8059], ["O", 0.8118, 0.448, 0.7352], ["O", 0.851, 0.3606, 0.8895], ["Ti", 0.1428, 0.3319, 0.8733], ["O", 0.8203, 0.1476, 0.6856], ["O", 0.5338, 0.351, 0.7404], ["O", 0.0064, 0.4983, 0.6873], ["O", 0.8197, 0.9157, 0.8472], ["Ta", 0.9998, 0.5209, 0.8715], ["Ti", 0.9753, 0.1665, 0.7066], ["Ti", 0.2437, 0.2464, 0.8245], ["O", 0.0552, 0.1765, 0.9017], ["Ta", 0.1744, 0.7808, 0.8248], ["O", 0.5346, 0.1985, 0.8986], ["Ti", 0.1496, 0.853, 0.9166], ["Ti", 0.9443, 0.9993, 0.8778], ["O", 0.0609, 0.7937, 0.7928], ["O", 0.3623, 0.6568, 0.6855], ["O", 0.272, 0.6198, 0.9599], ["O", 0.7016, 0.867, 0.9587], ["O", 0.5122, 0.006, 0.6868], ["O", 0.0425, 0.6629, 0.9054]]}, "definitions": "The barrier for holes is the channel's valence edge less the insulator's, and that for electrons is the insulator's conduction edge less the channel's. By our own rule, the glass's valence edge passes over one filled level for every 20 anions, which in oxides usually puts it 0.2 to 0.7 eV under the highest, and with nitrogen can put it further. Its conduction edge passes over up to as many empty levels that are spread over fewer than ten atoms.", "run_times": ["r²SCAN and HSE06 on the channel's crystal (4 atoms): 11 s on 16 vCPUs (Intel Xeon).", "melt, quench and vibrations of the glass with PET-MAD, 6 runs (93 atoms): 1,829 to 2,070 s each on 4 vCPUs (AMD EPYC).", "r²SCAN relaxation of the glass in the DFT code, 6 runs (93 atoms): 192 to 493 s each on 16 vCPUs (AMD EPYC, Intel Xeon).", "levels of the glass in the DFT code, once with HSE06 and twice with dielectric-dependent PBE0, 6 runs (93 atoms): 245 to 669 s each on 16 vCPUs (AMD EPYC, Intel Xeon).", "melt and quench of the insulator on the channel with PET-MAD, 10 runs (270 atoms): 839 to 1,873 s each on 16 vCPUs (AMD EPYC, Intel Xeon).", "r²SCAN relaxation of the stack in the DFT code, 10 runs (360 atoms): 321 to 959 s each on 16 vCPUs (AMD EPYC, Intel Xeon)."]}